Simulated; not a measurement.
{"formula": "HfTi6In5", "space_group": "Immm", "property": "magnetic ordering temperature, exchange couplings and magnons", "method": {"name": "r²SCAN linear response, with a classical Monte Carlo", "program": "The DFT code and UppASD 6.0.2"}, "notes": ["The spins are turned slightly, with all the electrons free to relax, and the energy is mapped on E = −Σ J e·e over pairs of unit vectors, so a positive J favours parallel spins.", "The response is on a k-mesh of 480 points, with 132 empty bands and a smearing of 0.1 eV.", "The model leaves out anisotropy, which can hold a collinear order against a small gain.", "The Curie–Weiss temperature is much rougher than an ordering temperature, and can have the wrong sign where couplings compete.", "A coupling's neighbours are the number of such pairs that an atom of its first site has, on average.", "An element's sites are numbered as they come in the structure.", "The values leave out spin–orbit coupling.", "The remaining notes are on the crystal's structure and ground state.", "r²SCAN can give a metal moments that are too large, or that the real one lacks, and can choose the wrong order."], "caution": "Some of these results are doubtful; see the notes after them.", "structure": {"cell": {"a": 4.226, "b": 8.6, "c": 12.84}, "sites": [["Hf", "2a", 0, 0, 0], ["Ti", "4h", 0, 0.2526, 0.5], ["Ti", "8l", 0, 0.2493, 0.1669], ["In", "2d", 0.5, 0, 0.5], ["In", "4i", 0, 0, 0.332], ["In", "4j", 0.5, 0, 0.1641]], "relaxed_in": "r²SCAN", "starting_structure": "a calculated one from the Alexandria database"}, "values": {"neel_temperature_K": null, "mean_field_temperature_K": null, "curie_weiss_temperature_K": 59, "model_keeps_the_order": false, "magnon_bandwidth_meV": null, "mean_spins_with_what_they_induce_μB": {"Ti1": 0.97, "Ti2": 0.98}, "chief_couplings": [{"pair": "Ti2–Ti2", "distance_Å": 3.0, "neighbours": 2, "spins": "parallel", "J_meV": 18.1}, {"pair": "Ti2–Ti2", "distance_Å": 4.23, "neighbours": 1, "spins": "parallel", "J_meV": -8.1}, {"pair": "Ti2–Ti2", "distance_Å": 4.23, "neighbours": 1, "spins": "parallel", "J_meV": -2.8}, {"pair": "Ti2–Ti2", "distance_Å": 4.29, "neighbours": 0.5, "spins": "opposed", "J_meV": -11.4}, {"pair": "Ti2–Ti2", "distance_Å": 4.29, "neighbours": 0.5, "spins": "opposed", "J_meV": -5.8}, {"pair": "Ti2–Ti2", "distance_Å": 4.29, "neighbours": 1, "spins": "opposed", "J_meV": -1.2}, {"pair": "Ti1–Ti2", "distance_Å": 3.01, "neighbours": 2, "spins": "parallel", "J_meV": 2.7}, {"pair": "Ti1–Ti2", "distance_Å": 3.01, "neighbours": 2, "spins": "opposed", "J_meV": -2.4}, {"pair": "Ti1–Ti2", "distance_Å": 5.22, "neighbours": 2, "spins": "parallel", "J_meV": 6.5}, {"pair": "Ti1–Ti2", "distance_Å": 5.22, "neighbours": 2, "spins": "opposed", "J_meV": 3.0}, {"pair": "Ti1–Ti1", "distance_Å": 4.25, "neighbours": 1, "spins": "opposed", "J_meV": -16.6}, {"pair": "Ti1–Ti1", "distance_Å": 6.0, "neighbours": 2, "spins": "opposed", "J_meV": 9.7}]}, "ground_state": {"method": "r²SCAN", "program": "dft", "energy_above_hull_meV_per_atom": 35, "magnetic_order": "antiferromagnetic", "kind_of_order_is_decided_in_this_method": false}, "notes_on_the_results": {"notes": ["With all its spins parallel, the crystal lies 16 meV per spin above this order in r²SCAN, which is far more than in the model. So its spins don't follow the model, and none of these values can be relied on.", "In this calculation it is a metal.", "All of one atom's couplings add up to: Ti1 +51.5, Ti2 +49.2 meV. In such a sum each counts as positive where it favours this order. The model fades them out between 7 and 14 Å, and each sum is of the faded ones, though the chief couplings are given whole. Couplings that aren't listed change these sums markedly. Pairs that the crystal's symmetry relates have different couplings in this order, which no Heisenberg model on a rigid lattice would give. One cause may be that the order strains the cell, so that the pairs' lengths differ from those listed by up to 0.04 Å. The couplings are therefore averaged, and then add up to: Ti1 +21.4, Ti2 +34.2 meV. In the model, parallel spins lie 5.1 meV per spin above this order, with the structure held.", "Cooled in UppASD, the model ends in a spiral or canted state, 6.9 meV per spin below this order. That gain is 31.4% of the cooled state's energy. In that state the Ti2–Ti2 pairs at 3.00 Å that are parallel in this order have a mean cosine of +0.59, and the Ti1–Ti2 pairs at 5.22 Å that are opposed in this order have a mean cosine of +0.57. That is for the averaged couplings. With those that were calculated, a small turn lowers this order's energy.", "In a classical Monte Carlo (UppASD) the cooled state orders at 83 K, against 171 K in mean field. Since that state isn't the collinear order that was calculated, neither of its temperatures is given as a value. Couplings from small turns may not hold so far from the calculated order, so they suggest only that turning some spins would lower it. Pairs with the small moments of Ti1 and Ti2 carry 87% of the couplings. Such moments change their size as they turn, which the model leaves out, so the temperatures are rough.", "The remaining notes are on the crystal's structure and ground state.", "The magnetic order is undecided, since the lowest states are too close to rank with confidence.", "In its magnetic order, a distortion shifts atoms by up to 0.02 Å, which is averaged out in the structure that is given."]}, "run_times": {"this_property": ["r²SCAN single point (12 atoms, 80 k-points, spin-polarised, light settings): 28 s on 4 vCPUs (AMD EPYC).", "r²SCAN single point with exchange couplings (12 atoms, 480 k-points, spin-polarised): 2.1 h on 16 vCPUs (AMD EPYC).", "UppASD, classical Heisenberg Monte Carlo temperature scan with the model's ground state (6 spins and 894 couplings per cell, supercells of some thousands of spins): 55 s on 16 vCPUs (AMD EPYC).", "Together these used 35 vCPU-hours."]}}